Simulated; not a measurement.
{"formula": "Cr2As", "space_group": "P4/nmm", "property": "pair of antisites", "of": {"defect": "As and Cr on each other's sites", "charge": 0}, "method": {"name": "r²SCAN supercell, relaxed in a fixed cell", "program": "dft", "known_error": "It wasn't checked against measurement; in our tests larger cells changed it by up to 0.52 eV, and may change it by more where the two atoms aren't neighbours or leave their sites."}, "notes": ["Two nearby atoms of unlike elements, from among As and Cr, were exchanged in an antiferromagnetic supercell of 48 atoms that repeats every 9.9 Å, and all atoms were relaxed in the fixed cell.", "An element's sites are numbered in the order in which the structure lists them.", "The remaining notes are on the crystal's structure and ground state.", "r²SCAN puts the magnetic metals Cr, Fe and Co too low in energy beside many of their compounds, so one that has been made can seem unstable, most of all where that element is among its competing phases.", "A non-collinear magnetic order, of which none was calculated, may be lower.", "r²SCAN can give a metal moments that are too large, or that the real one lacks, and can choose the wrong order.", "r²SCAN's large moments on Cr made several metals' volumes over 5% too large in our tests."], "caution": "Some of these results are doubtful; see the notes after them.", "structure": {"origin_choice": 2, "cell": {"a": 3.795, "c": 6.491}, "sites": [["Cr", "2a", 0.75, 0.25, 0], ["Cr", "2c", 0.25, 0.25, 0.3376], ["As", "2c", 0.25, 0.25, 0.7251]], "relaxed_in": "r²SCAN", "starting_structure": "a measured one from the Crystallography Open Database"}, "values": {"energy_to_exchange_two_nearby_atoms_eV": 3.04}, "ground_state": {"method": "r²SCAN", "program": "dft", "energy_above_hull_meV_per_atom": 74, "magnetic_order": "antiferromagnetic"}, "notes_on_the_results": {"notes": ["Those differ slightly, which adds to the error of any difference between the runs, and can by itself fail a check.", "The cheapest pair is As–Cr2 (2.52 Å), whose exchange takes 3.04 eV.", "The mean distance to the atoms that were nearest to each site goes from 2.64 to 2.74 Å with Cr on As's site (8 Cr and 1 As, which end at 2.56 to 2.91 Å) and from 2.67 to 2.78 Å with As on Cr2's site (1 Cr and 4 As, which end at 2.56 to 2.83 Å). The distances that shorten by 0.4 Å or more, to under 3.6 Å, are 2 As–Cr from 2.95 to 2.54 Å, 1 Cr–Cr from 3.73 to 3.27 Å and 1 As–As from 3.98 to 3.48 Å.", "The exchanged atoms' moments: Cr −3.3 μB, against −3.3 on its own site. Each is counted in a sphere whose size follows the atom's shortest bond, so part of a change can come from that. It has a net moment of 1.20 μB.", "A learned potential (PET-OMat) gave DFT its first guesses, and found no other low minimum by pushing the atoms around this pair, leaving aside any in which it goes back. Also relaxed: As–Cr1 (2.60 Å), 0.37 eV higher; As–Cr2 (2.71 Å), 0.68 eV higher. That comparison is only on the relaxation's coarser k-points.", "The remaining notes are on the crystal's structure and ground state.", "Its volume ends 14% larger than in the measured structure from which it began, which is beyond the usual error.", "In its magnetic order, a distortion strains the crystal by up to 1.8% and shifts atoms by up to 0.03 Å, which is averaged out in the structure that is given."]}, "run_times": {"this_property": ["The learned potential PET-OMat, relaxations of a supercell with an antisite pair (48 atoms, 3 defect positions): 39 s on 16 vCPUs (AMD EPYC).", "r²SCAN relaxation in a fixed cell, with its SCF unconverged (48 atoms, 3×3×3 k-mesh, spin-polarised): 15 min on 16 vCPUs (AMD EPYC).", "r²SCAN relaxation in a fixed cell (48 atoms, 3×3×3 k-mesh, spin-polarised, 10 steps): 62 min on 32 vCPUs (AMD EPYC).", "r²SCAN single point, 5 runs (spin-polarised): from 21 s (6 atoms, 1,728 k-points) to 4.2 min (48 atoms, 6×6×6 k-mesh) on 16 vCPUs, summing to 7.8 min.", "r²SCAN single point (6 atoms, 216 k-points, spin-polarised): 15 s on 4 vCPUs (AMD EPYC).", "r²SCAN relaxation in a fixed cell, 3 runs (48 atoms, 3×3×3 k-mesh, spin-polarised): from 63 s to 3.3 min (both of those: 7 steps) on 16 vCPUs (AMD EPYC), summing to 5.4 min.", "Together these used 41 vCPU-hours.", "Its runs, timed or not, include those on the perfect crystal."]}}